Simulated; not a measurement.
{"formula": "MgPd2Sn2", "space_group": "Pmmn", "property": "orbital make-up of the electronic states", "method": {"name": "r²SCAN, with Löwdin's projections of the states", "program": "our DFT code", "known_error": "In our tests on 61 crystals, our DFT code and VASP agreed within 0.05 eV on a centre and 1 point on a share nine times in ten, but another choice of orbitals often changes a share by 10 to 60% of itself, and typically moves a centre by 0.1 eV, or by 0.3 for an early metal's d and 0.7 for a metal's p."}, "notes": ["Our DFT code projects the states on free atoms' orbitals, made orthogonal by Löwdin's method, and our own script averages over energy, so counts and shares are approximate.", "A shell's centre is the mean energy of the middle 80% of its filled states, over all its element's atoms, and its marks are the means around their 10% and 90% points. Its count includes its share of the bonds, so a formally empty shell has one too.", "Energies are from the Fermi level, and states are counted down to −12 eV, or −17 for Sn 5s and Sn 5p. A shell may have gaps between its marks, so its centre is a mean and needn't be a level. Weight in a distant band can pull a mark far out, and the centre too.", "Densities of states are of both spins, and are converged to about 5%, except beside narrow peaks and in dips. Those at the Fermi level are averaged over about 0.1 eV, so beside a steep edge they take in its tail.", "The rest of the states lies in shells that aren't named, such as most elements' outer s, or in no orbital, as between the atoms. Most metals' empty p shells aren't projected on, so their neighbours' counts and shares take in part of that weight.", "These states are calculated without spin–orbit coupling, which would split Sn 5p."], "structure": {"origin_choice": 2, "cell": {"a": 4.51, "b": 4.586, "c": 9.514}, "sites": [["Mg", "2a", 0.25, 0.25, 0.1714], ["Pd", "2b", 0.25, 0.75, 0.0027], ["Pd", "2b", 0.25, 0.75, 0.3326], ["Sn", "2a", 0.25, 0.25, 0.4959], ["Sn", "2a", 0.25, 0.25, 0.8319]], "relaxed_in": "r²SCAN", "starting_structure": "a calculated one from the Alexandria database"}, "values": {"filled_shells": {"Pd 4d": {"electrons_per_atom": 9.4, "centre_eV": -3.55, "lower_mark_eV": -4.9, "upper_mark_eV": -2.1}, "Sn 5s": {"electrons_per_atom": 1.5, "centre_eV": -7.62, "lower_mark_eV": -9.8, "upper_mark_eV": -1.9}, "Sn 5p": {"electrons_per_atom": 2.8, "centre_eV": -3.33, "lower_mark_eV": -6.6, "upper_mark_eV": -0.6}}, "states_at_the_fermi_level_per_eV_per_atom": 0.29, "mean_states_per_eV_per_atom_in_ranges_from_the_fermi_level": {"−1.5 to 0 eV": 0.41, "−0.3 to 0 eV": 0.34, "0 to 0.3 eV": 0.27, "0 to 1.5 eV": 0.27}, "shares_at_the_fermi_level_percent": {"Sn 5p": 53, "Pd 4d": 23, "Sn 5s": 8, "the rest": 16}, "states_at_the_fermi_level_per_eV_per_atom_of_its_element": {"Pd 4d": 0.17, "Sn 5s": 0.06, "Sn 5p": 0.38}}, "ground_state": {"method": "r²SCAN", "program": "our DFT code", "energy_above_hull_meV_per_atom": 0, "magnetic_order": "none"}, "notes_on_the_results": {"notes": ["Within 1.5 eV of the Fermi level the density of states, per eV and atom and averaged over about 0.1 eV, is highest (0.50) at −0.95 eV. Within 1.5 eV of the Fermi level it is lowest (0.22) at +1.10 eV."]}, "run_times": {"this_property": ["Our DFT code, r²SCAN single point with density of states (10 atoms, 256 k-points, 1,470-point k-mesh for the density of states): 26 s on 16 vCPUs (AMD EPYC)."]}}